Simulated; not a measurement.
{"material": "amorphous Si₇₉Al₂₁ oxynitride with 51% N", "nominal_atomic_percent": {"Al": 8.37, "N": 30.68, "O": 29.48, "Si": 31.47}, "how_its_cells_were_made": "The learned potential PET-MAD-S 1.6 cooled 6 melts of about 98 atoms (starting temperature 3900 to 4300 K) at 85 to 95 K/ps, with its pressure corrected to DFT's, to 45% of their starting temperature, and then to 300 K in a few ps. VASP, in r²SCAN+rVV10 without spin, then relaxed each glass's atoms and volume at 0 K. Springs kept the hot anions from pairing. So fast a quench leaves more disorder than a real glass has, and the composition may really crystallise or unmix.", "cell": "Number 4 of 6. One cell's values scatter about the glass's.", "atoms_in_the_cell": {"Al": 8, "N": 30, "O": 29, "Si": 31}, "structure": {"method": "A learned potential's quench, last relaxed in r²SCAN+rVV10 by our DFT code.", "cubic_cell_side_angstrom": 10.495, "positions_angstrom": {"Al": [[6.48, 7.49, 4.23], [4.1, 1.15, 9.48], [5.1, 7.2, 1.56], [9.95, 8.68, 9.03], [2.19, 8.81, 7.69], [4.12, 2.89, 1.88], [1.97, 7.95, 2.2], [1.66, 6.24, 6.51]], "N": [[1.39, 9.72, 1.87], [5.31, 3.45, 3.34], [7.4, 8.88, 3.42], [4.47, 5.75, 8.99], [0.48, 5.34, 7.73], [1.06, 6.31, 2.03], [3.32, 7.03, 0.93], [2.64, 8.0, 3.98], [0.68, 3.15, 6.23], [8.6, 3.4, 7.71], [2.59, 0.49, 10.17], [0.91, 2.3, 8.83], [9.06, 1.76, 10.2], [0.84, 9.78, 8.36], [3.26, 1.27, 2.4], [2.2, 0.03, 5.1], [4.21, 1.49, 5.14], [3.55, 6.25, 6.21], [6.05, 5.62, 1.54], [5.98, 4.9, 7.27], [6.55, 2.35, 8.56], [8.84, 5.53, 1.46], [3.83, 9.46, 7.09], [0.93, 2.09, 1.15], [6.98, 0.1, 1.01], [4.63, 2.52, 0.12], [4.91, 6.57, 3.5], [10.41, 9.01, 4.02], [10.48, 3.96, 3.29], [2.85, 1.36, 7.65]], "O": [[1.33, 8.05, 6.26], [0.37, 1.16, 3.56], [3.04, 4.27, 1.79], [3.11, 3.95, 7.45], [9.05, 4.9, 5.83], [10.3, 4.28, 10.15], [10.4, 7.1, 9.68], [5.18, 9.33, 2.0], [9.14, 9.5, 10.29], [2.0, 5.43, 10.07], [8.58, 0.67, 7.85], [9.22, 0.2, 2.09], [7.3, 5.86, 9.59], [8.65, 10.08, 5.56], [2.47, 7.41, 8.6], [5.25, 8.12, 5.38], [5.16, 10.27, 9.57], [7.08, 5.61, 4.17], [8.75, 8.55, 7.76], [1.4, 5.43, 5.0], [5.98, 7.59, 7.84], [2.05, 2.81, 3.96], [7.23, 3.63, 0.39], [5.84, 7.96, 0.1], [8.11, 7.49, 5.33], [6.35, 0.94, 3.63], [9.67, 6.41, 3.8], [6.5, 9.89, 6.91], [6.6, 2.71, 5.74]], "Si": [[10.09, 5.54, 2.48], [5.79, 9.55, 0.34], [6.56, 10.15, 2.65], [1.88, 2.85, 7.49], [1.48, 8.93, 4.84], [0.05, 2.67, 10.26], [6.89, 3.45, 7.18], [0.66, 2.53, 2.75], [2.12, 0.67, 1.24], [8.31, 1.99, 8.67], [6.1, 6.15, 8.58], [5.35, 8.77, 6.95], [0.07, 10.22, 2.81], [4.23, 5.15, 7.33], [2.33, 5.57, 1.29], [8.74, 8.89, 4.5], [1.01, 3.93, 4.72], [8.63, 0.27, 0.57], [8.12, 9.85, 7.08], [1.59, 0.68, 8.82], [3.88, 7.13, 4.77], [2.87, 1.26, 4.05], [0.38, 5.62, 9.41], [5.67, 2.19, 4.49], [3.23, 6.6, 9.73], [8.55, 5.98, 4.81], [5.79, 5.08, 3.11], [9.95, 4.16, 6.99], [7.48, 5.27, 0.67], [6.1, 2.91, 10.07], [3.43, 0.43, 6.29]]}}, "density": {"method": "The volume that VASP's r²SCAN+rVV10 gave after the learned potential's quench.", "known_error": "It was 4% from the measured density (root mean square) in 45 oxide glasses and dense films.", "g_per_cm3": 2.83}, "thermal_conductivity": {"method": "Calculated by the harmonic theory of Allen and Feldman, in r²SCAN+rVV10 without spin, by our plane-wave PAW DFT code. That relaxed the cell's atoms again at its volume, to 0.003 eV/Å, and found its force constants by perturbation theory, at 500 eV and Γ. They were interpolated to 4×4×4 wavevectors, with the long-ranged forces of the Born charges. A mode's diffusivity sums its couplings to the others by the heat flux, and we gave that sum's delta function a Gaussian's standard deviation of 1.7 meV, which is four spacings of the lower half of the modes. The modes have Bose–Einstein statistics, and the structure is frozen at every temperature. Anharmonicity, the long free paths of sound waves, any electrons' heat and a film's interfaces are left out.", "known_error": "It usually reads low, and it failed its check on films. For about 55 bulk oxide glasses at room temperature, it gave a median 0.8 of the measured value, and 0.65 to 1.1 for eight in ten. About a quarter of those were measured as diffusivities, which we multiplied by our own heat capacities. For 19 oxide and nitride films the median was 0.8 too, but that range was 0.5 to 1.6, and it predicted the changes between one laboratory's films no better than assuming none. In–Zn and In–Ga–Zn oxides read 0.45 to 0.75, and no oxide of Hf or Zr could be checked. Other temperatures are nearly unchecked, and the cold values can be much lower still, as Si₃N₄'s was at 100 K.", "at_300_k_w_per_m_k": 1.2, "along_x_y_and_z_at_300_k_w_per_m_k": [1.15, 1.22, 1.23], "by_temperature_w_per_m_k": {"100 K": 0.481, "150 K": 0.746, "200 K": 0.944, "250 K": 1.09, "300 K": 1.2, "400 K": 1.35, "500 K": 1.44, "600 K": 1.5}}, "dielectric_response": {"method": "Perturbation theory in r²SCAN+rVV10 by our DFT code, on a shifted 2×2×2 mesh, with the ions' part from the harmonic modes at Γ. One soft mode can dominate that part in a cell.", "known_error": "These weren't themselves checked against measurements. In 356 oxide cells both constants were a median 2% above those of a method in VASP, whose static constant erred by about 25% against measured oxides. That one was 1.6 to 1.8 times too high for five of nine films with much La or Zr, and only 0.4 to 0.6 of the four highest measured constants, those of Nb₂O₅, SrTa₂O₆, LaLuO₃ and a bismuth borate.", "electronic_dielectric_constant": 3.25, "static_dielectric_constant": 7.01, "mean_born_charges_e": {"Al": 2.78, "N": -2.24, "O": -1.9, "Si": 3.22}}, "run_times": ["r²SCAN+rVV10 relaxation, perturbation theory with a field and Allen–Feldman sums in our DFT code (98 atoms): 324 s on 16 vCPUs (AMD EPYC)."]}